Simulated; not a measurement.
{"formula": "KTlRhF6", "space_group": "P312", "property": "altermagnetism and spin splitting", "method": {"name": "r²SCAN", "program": "dft", "known_error": "Its classing of a given order agreed with a second analysis for all 137 antiferromagnets in our tests, so it is as sure as the calculated order and structure."}, "notes": ["These values belong to the calculated collinear order, which may well not be the real one, and another order would have others.", "In the calculated order, spins are opposed in all of the Rh–Rh pairs at 5.02 Å and in none at 6.15 Å. The real crystal's pattern can be another.", "The values leave out spin–orbit coupling.", "The remaining notes are on the crystal's structure and ground state.", "The magnetic orders were compared without spin–orbit coupling, which is strong on Rh, and can change which is lowest.", "r²SCAN can choose the wrong magnetic order, or give one to a crystal that really has none."], "caution": "The crystal's structure or ground state is in some doubt; see the notes after the results.", "structure": {"cell": {"a": 6.151, "c": 5.02}, "sites": [["K", "1a", 0, 0, 0], ["Tl", "1d", "1/3", "2/3", 0.5], ["Rh", "1f", "2/3", "1/3", 0.5], ["F", "6l", 0.4024, 0.0729, 0.7152]], "relaxed_in": "r²SCAN", "starting_structure": "a calculated one from the Alexandria database"}, "values": {"is_altermagnet": false, "largest_spin_moment_within_a_sphere_μB": 0.32}, "ground_state": {"method": "r²SCAN", "program": "dft", "energy_above_hull_meV_per_atom": 66, "magnetic_order": "antiferromagnetic"}, "notes_on_the_results": {"notes": ["It isn't an altermagnet, since a translation takes one spin's atoms to the other's, which makes the two spins' bands the same at every k-point. None of the orders that were searched is one.", "The remaining notes are on the crystal's structure and ground state.", "Without a U, the gap in r²SCAN of a compound with moments on an open d shell can be several times too narrow."]}}